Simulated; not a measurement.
{"material": "Pt₅Ga₃ on 4H-SiC(0001)", "family": "contacts to silicon carbide", "design": {"semiconductor": "4H-SiC", "face": "(0001)", "contact": "Pt5Ga3"}, "name": "Pt₅Ga₃ on 4H-SiC(0001)", "semiconductor": "4H-SiC", "semiconductor_face": "(0001)", "contact": "Pt5Ga3", "contact_structure": "relaxed from COD 1523253", "contact_space_group": "Cmmm", "spin": "none, so any magnetic order is left out", "terminating_element": null, "segregated_element": null, "method": "Periodic cells of alternating semiconductor and contact, each with two interfaces and its own orientation of the contact, which takes the strain. The learned potential PET-MAD chose each cell's endings and arrangement. Our DFT code then relaxed all but the semiconductor's middle in r²SCAN (PAW, 480 eV). A barrier joins r²SCAN's Fermi level to the bulk's HSE06 band edges through the electrostatic potential in that middle, with spin–orbit coupling in the valence edge. It is the named face's, and the interface energy is the mean of that face's and the opposite one's. The interface energy is against the bulk semiconductor and the strained contact, whose strain energy is the learned potential's, at the chemical potentials given, which are in the middle of any range that is left free, and against the pure element for any added atoms. That with no reservoir has each cell at the potentials that favour it least, of those that the two crystals allow. A relaxation has settled once its forces are under 0.12 eV/Å and the next step promises under 0.03 eV, or once they are under 0.35 eV/Å and two steps have gained under 0.03 eV.", "check_against_measurements": {"summary": "This method failed its comparison with measurements on such contacts. Against 8 published barriers of cleanly laid or reacted contacts on bare 6H-SiC, it was 0.39 eV off (root mean square), and 0.18 eV too high on average. Seven more, on oxygen-covered 3C-SiC, were 0.71 eV too low. Over all 15, the difference between two contacts was 0.51 eV off, which is worse than the 0.41 eV of predicting none, and had the right sign in only 12 of 23 pairs that differ by 0.2 eV or more. Most compounds, and interface energies, are unchecked. The calculated gaps are 0.11 to 0.14 eV under the measured ones in Hara's thesis (Kyoto University). So these values are this method's, and aren't known to be a real contact's.", "properties": {}}, "notes": ["on this polar face the barrier is rough, as the potential's slope in the semiconductor's middle is followed in a straight line to the face", "every interface is clean and at 0 K; the search lets the outer 3 to 4 Å of each crystal mix, which for a reactive metal can take up most or all of the contact, as that may be only 11 Å thick", "the search is short and can miss the lowest arrangement, and the barriers have no image lowering or band bending", "the k-mesh is shifted to leave out the zone's centre, so states at a band's very edge aren't sampled; a negative barrier means that the Fermi level lies in the band, and its size is rough", "VASP supplied the band edges' small steps from the k-mesh to the true extrema, and the spin–orbit shift", "the search could add or remove outer atoms, so the element that meets the contact needn't be the one that usually ends this face"], "electron_barrier_eV": 1.76, "hole_barrier_eV": 1.37, "hse06_band_gap_eV": 3.14, "interface_energy_J_per_m2": 0.86, "interface_energy_with_no_reservoir_J_per_m2": 1.53, "values_are": "means over the cells", "cells_without_a_result": 0, "barrier_standard_error_eV": 0.16, "barrier_standard_error_is": "from the 0.27 eV by which such a contact's cells usually scatter", "chemical_potentials_against_the_elements_eV": {"Si": -0.36, "C": -0.36, "Pt": -0.47, "Ga": -0.78}, "cells": [{"contact_face": "(010)", "contact_strains_percent": [2.8, -5.9], "area_angstrom2": 57.4, "formula": "C63Ga19Pt35Si71", "electron_barrier_eV": 1.74, "hole_barrier_eV": 1.4, "interface_energy_J_per_m2": 0.79, "rough_electron_barrier_at_the_opposite_face_eV": 0.96, "k_mesh": [4, 4, 1], "largest_force_eV_per_angstrom": 0.105, "relaxation_settled": true, "thickest_mixed_layer_angstrom": 0.6, "contact_atoms": 54, "contact_atoms_over_3.6_angstrom_from_the_semiconductors": 36, "structure_from_the_learned_potential": {"lattice_angstrom": [[-1.538, 7.991, 0.0], [-6.152, -5.327, 0.0], [2.276, 1.394, 39.583]], "species": ["Ga", "Ga", "Ga", "Ga", "Pt", "Ga", "Pt", "Pt", "Pt", "Pt", "Pt", "Pt", "Pt", "Pt", "Si", "Si", "Si", "Si", "Si", "Si", "Si", "C", "C", "C", "C", "C", "C", "C", "Si", "Si", "Si", "Si", "Si", "Si", "Si", "C", "C", "C", "C", "C", "C", "C", "Si", "Si", "Si", "Si", "Si", "Si", "Si", "C", "C", "C", "C", "C", "C", "C", "Si", "Si", "Si", "Si", "Si", "Si", "Si", "C", "C", "C", "C", "C", "C", "C", "Si", "Si", "Si", "Si", "Si", "Si", "Si", "C", "C", "C", "C", "C", "C", "C", "Si", "Si", "Si", "Si", "Si", "Si", "Si", "C", "C", "C", "C", "C", "C", "C", "Si", "Si", "Si", "Si", "Si", "Si", "Si", "C", "C", "C", "C", "C", "C", "C", "Si", "Si", "Si", "Si", "Si", "Si", "Si", "C", "C", "C", "C", "C", "C", "C", "Si", "Si", "Si", "Si", "Si", "Si", "Si", "C", "C", "C", "C", "C", "C", "C", "Si", "Si", "Si", "Si", "Si", "Si", "Si", "Pt", "Pt", "Pt", "Pt", "Pt", "Pt", "Ga", "Si", "Ga", "Pt", "Ga", "Ga", "Pt", "Pt", "Pt", "Ga", "Ga", "Ga", "Ga", "Pt", "Pt", "Pt", "Pt", "Pt", "Pt", "Ga", "Ga", "Pt", "Pt", "Pt", "Pt", "Ga", "Ga", "Ga", "Ga", "Pt", "Pt", "Pt", "Pt", "Pt", "Pt"], "cartesian_positions_angstrom": [[-0.728, 0.239, -16.194], [-1.462, 3.687, -16.037], [-4.029, -0.84, -15.74], [-4.606, 3.755, -15.912], [-5.324, -3.048, -15.929], [-6.42, 0.932, -15.96], [-3.07, 1.699, -15.869], [-2.922, 5.786, -15.727], [-4.939, 0.734, -13.908], [-1.279, 0.751, -13.771], [-3.092, 3.837, -13.775], [-6.358, -1.82, -13.607], [-6.034, 3.407, -13.611], [-2.966, -1.578, -13.528], [-4.61, -2.65, -12.312], [-1.79, 2.52, -12.247], [-6.475, 0.077, -12.256], [-4.386, 2.481, -12.266], [-3.113, 0.321, -12.252], [-7.603, 2.345, -12.24], [-2.804, 5.54, -12.216], [-4.62, -2.67, -10.436], [-6.159, -0.006, -10.396], [-1.559, 2.658, -10.38], [-4.605, 2.648, -10.39], [-3.076, 0.021, -10.378], [-3.07, 5.334, -10.374], [-7.682, 2.651, -10.387], [-4.614, -0.887, -9.792], [-4.613, 4.434, -9.794], [-6.157, -3.557, -9.79], [-1.541, 4.434, -9.746], [-6.145, 1.767, -9.753], [-1.542, -0.88, -9.75], [-3.081, 1.776, -9.708], [-4.616, -0.892, -7.898], [-4.617, 4.437, -7.899], [-6.152, -3.554, -7.897], [-1.539, 4.434, -7.87], [-6.149, 1.772, -7.874], [-1.54, -0.885, -7.872], [-3.078, 1.776, -7.845], [-3.079, -1.779, -7.249], [-6.15, -1.781, -7.245], [-6.152, 3.55, -7.247], [-3.08, 3.555, -7.232], [-1.538, 6.213, -7.237], [-4.616, 0.88, -7.233], [-1.534, 0.888, -7.232], [-1.535, 0.888, -5.347], [-3.078, 3.553, -5.347], [-6.15, -1.778, -5.355], [-1.538, 6.214, -5.35], [-3.077, -1.777, -5.357], [-4.615, 0.883, -5.347], [-6.151, 3.551, -5.355], [-6.15, -3.553, -4.721], [-1.537, 4.438, -4.722], [-4.614, -0.892, -4.721], [-6.152, 1.775, -4.722], [-1.538, -0.89, -4.722], [-3.077, 1.775, -4.721], [-4.615, 4.44, -4.722], [-6.152, -3.552, -2.836], [-1.538, 4.44, -2.836], [-4.614, -0.888, -2.836], [-6.152, 1.776, -2.836], [-1.538, -0.888, -2.836], [-3.076, 1.776, -2.836], [-4.614, 4.44, -2.836], [-4.614, -2.664, -2.205], [-6.152, 0.0, -2.205], [-3.076, 0.0, -2.205], [-4.614, 2.664, -2.205], [0.0, 0.0, -2.205], [-1.538, 2.664, -2.205], [-3.076, 5.327, -2.205], [-4.614, -2.664, -0.312], [-6.152, 0.0, -0.312], [-3.076, 0.0, -0.312], [-4.614, 2.664, -0.312], [0.0, 0.0, -0.312], [-1.538, 2.664, -0.312], [-3.076, 5.327, -0.312], [-6.152, -3.552, 0.312], [-1.538, 4.44, 0.312], [-4.614, -0.888, 0.312], [-6.152, 1.776, 0.312], [-1.538, -0.888, 0.312], [-3.076, 1.776, 0.312], [-4.614, 4.44, 0.312], [-6.152, -3.552, 2.199], [-1.538, 4.44, 2.199], [-4.614, -0.888, 2.199], [-6.152, 1.776, 2.199], [-1.538, -0.888, 2.199], [-3.076, 1.776, 2.199], [-4.614, 4.44, 2.199], [-1.538, 0.888, 2.83], [-3.076, 3.552, 2.83], [-6.152, -1.776, 2.83], [-1.538, 6.215, 2.83], [-3.076, -1.776, 2.83], [-4.614, 0.888, 2.83], [-6.152, 3.552, 2.83], [-1.538, 0.888, 4.725], [-3.074, 3.553, 4.729], [-6.152, -1.774, 4.727], [-1.536, 6.215, 4.726], [-3.077, -1.777, 4.724], [-4.609, 0.889, 4.724], [-6.152, 3.554, 4.726], [-6.155, -3.55, 5.351], [-1.538, 4.44, 5.356], [-4.613, -0.886, 5.347], [-6.147, 1.777, 5.344], [-1.538, -0.89, 5.346], [-3.072, 1.778, 5.354], [-4.614, 4.44, 5.353], [-6.139, 1.778, 7.228], [-4.614, -0.883, 7.231], [-1.539, -0.892, 7.236], [-6.161, -3.55, 7.244], [-4.619, 4.442, 7.244], [-3.069, 1.779, 7.248], [-1.538, 4.444, 7.25], [-7.68, 2.652, 7.844], [-3.076, -0.001, 7.866], [-6.147, 0.008, 7.871], [-4.624, -2.655, 7.86], [-3.081, 5.326, 7.877], [-4.605, 2.664, 7.877], [-1.542, 2.675, 7.898], [-7.666, 2.633, 9.732], [-6.144, 0.018, 9.756], [-3.078, -0.011, 9.762], [-4.652, -2.651, 9.749], [-4.588, 2.668, 9.774], [-3.096, 5.324, 9.783], [-1.542, 2.691, 9.824], [-1.525, -0.88, 10.376], [-6.164, -3.59, 10.366], [-4.631, -0.874, 10.44], [-1.53, 4.502, 10.444], [-3.063, 1.747, 10.456], [-6.109, 1.777, 10.45], [-4.662, 4.447, 10.396], [-0.227, 0.828, 12.554], [-4.73, -0.803, 12.811], [-1.38, 5.127, 12.746], [-2.909, 1.285, 12.797], [-5.612, 1.948, 12.775], [-5.291, 4.719, 12.655], [-2.073, -1.33, 12.892], [-6.564, -2.318, 13.125], [-3.234, 3.622, 13.126], [-1.895, 7.071, 14.777], [-5.632, 0.564, 14.929], [-4.773, -4.187, 14.813], [-3.451, -1.903, 15.242], [-4.089, 2.542, 15.274], [-0.299, 3.632, 15.377], [-2.22, 0.703, 15.41], [-2.654, 4.756, 15.639], [-5.912, 2.065, 17.426], [-4.984, -2.024, 17.42], [-6.801, -0.235, 17.884], [-6.179, -4.264, 16.841], [-4.035, 0.334, 17.206], [-4.708, 4.241, 17.518], [-1.554, -1.346, 17.276], [-2.207, 2.776, 17.236], [-2.764, 4.739, 19.136], [-2.029, 0.663, 18.828], [-1.462, 7.402, 19.424], [-0.41, 2.522, 19.366], [-3.275, -1.558, 19.447], [-3.81, 2.348, 19.468], [-5.257, 0.08, 19.845], [-4.374, -3.934, 19.9], [-1.638, -1.236, 21.394], [-2.06, 2.677, 21.386], [-4.043, 4.271, 21.804], [-3.414, 0.516, 21.786], [-1.298, 5.087, 21.232], [-0.338, 0.908, 21.815], [-5.075, -1.888, 21.551], [-5.698, 2.028, 21.424]]}, "structure_relaxed_in_r2scan": {"lattice_angstrom": [[-1.538, 7.991, 0.0], [-6.152, -5.327, 0.0], [2.334, 1.352, 39.573]], "species": ["Ga", "Ga", "Ga", "Ga", "Pt", "Ga", "Pt", "Pt", "Pt", "Pt", "Pt", "Pt", "Pt", "Pt", "Si", "Si", "Si", "Si", "Si", "Si", "Si", "C", "C", "C", "C", "C", "C", "C", "Si", "Si", "Si", "Si", "Si", "Si", "Si", "C", "C", "C", "C", "C", "C", "C", "Si", "Si", "Si", "Si", "Si", "Si", "Si", "C", "C", "C", "C", "C", "C", "C", "Si", "Si", "Si", "Si", "Si", "Si", "Si", "C", "C", "C", "C", "C", "C", "C", "Si", "Si", "Si", "Si", "Si", "Si", "Si", "C", "C", "C", "C", "C", "C", "C", "Si", "Si", "Si", "Si", "Si", "Si", "Si", "C", "C", "C", "C", "C", "C", "C", "Si", "Si", "Si", "Si", "Si", "Si", "Si", "C", "C", "C", "C", "C", "C", "C", "Si", "Si", "Si", "Si", "Si", "Si", "Si", "C", "C", "C", "C", "C", "C", "C", "Si", "Si", "Si", "Si", "Si", "Si", "Si", "C", "C", "C", "C", "C", "C", "C", "Si", "Si", "Si", "Si", "Si", "Si", "Si", "Pt", "Pt", "Pt", "Pt", "Pt", "Pt", "Ga", "Si", "Ga", "Pt", "Ga", "Ga", "Pt", "Pt", "Pt", "Ga", "Ga", "Ga", "Ga", "Pt", "Pt", "Pt", "Pt", "Pt", "Pt", "Ga", "Ga", "Pt", "Pt", "Pt", "Pt", "Ga", "Ga", "Ga", "Ga", "Pt", "Pt", "Pt", "Pt", "Pt", "Pt"], "cartesian_positions_angstrom": [[-0.795, 0.204, -16.212], [-1.466, 3.671, -16.021], [-4.068, -0.922, -15.706], [-4.652, 3.741, -15.918], [-5.4, -3.101, -15.958], [-6.458, 0.939, -15.94], [-3.073, 1.676, -15.794], [-2.963, 5.733, -15.775], [-4.92, 0.712, -13.908], [-1.245, 0.803, -13.759], [-3.14, 3.805, -13.798], [-6.368, -1.819, -13.602], [-6.022, 3.379, -13.585], [-2.882, -1.513, -13.516], [-4.573, -2.623, -12.368], [-1.799, 2.55, -12.239], [-6.46, 0.044, -12.248], [-4.385, 2.47, -12.245], [-3.089, 0.35, -12.233], [-7.616, 2.357, -12.25], [-2.787, 5.491, -12.221], [-4.605, -2.66, -10.464], [-6.157, 0.0, -10.384], [-1.559, 2.667, -10.372], [-4.598, 2.648, -10.372], [-3.069, 0.03, -10.366], [-3.056, 5.332, -10.367], [-7.681, 2.648, -10.394], [-4.607, -0.888, -9.8], [-4.612, 4.441, -9.804], [-6.145, -3.547, -9.814], [-1.535, 4.435, -9.734], [-6.141, 1.772, -9.747], [-1.541, -0.881, -9.752], [-3.075, 1.781, -9.696], [-4.615, -0.89, -7.896], [-4.614, 4.443, -7.899], [-6.147, -3.551, -7.905], [-1.536, 4.439, -7.858], [-6.148, 1.775, -7.868], [-1.536, -0.881, -7.87], [-3.075, 1.78, -7.835], [-3.078, -1.774, -7.253], [-6.147, -1.78, -7.249], [-6.15, 3.557, -7.254], [-3.081, 3.56, -7.233], [-1.537, 6.218, -7.236], [-4.614, 0.882, -7.235], [-1.529, 0.893, -7.237], [-1.533, 0.89, -5.347], [-3.079, 3.556, -5.344], [-6.149, -1.778, -5.353], [-1.538, 6.216, -5.346], [-3.077, -1.775, -5.356], [-4.615, 0.884, -5.346], [-6.15, 3.554, -5.356], [-6.148, -3.552, -4.722], [-1.537, 4.44, -4.722], [-4.614, -0.89, -4.722], [-6.151, 1.778, -4.723], [-1.538, -0.887, -4.722], [-3.075, 1.777, -4.723], [-4.615, 4.443, -4.722], [-6.152, -3.552, -2.836], [-1.538, 4.44, -2.836], [-4.614, -0.888, -2.836], [-6.152, 1.776, -2.836], [-1.538, -0.888, -2.836], [-3.076, 1.776, -2.836], [-4.614, 4.44, -2.836], [-4.614, -2.664, -2.205], [-6.152, 0.0, -2.205], [-3.076, 0.0, -2.205], [-4.614, 2.664, -2.205], [0.0, 0.0, -2.205], [-1.538, 2.664, -2.205], [-3.076, 5.327, -2.205], [-4.614, -2.664, -0.312], [-6.152, 0.0, -0.312], [-3.076, 0.0, -0.312], [-4.614, 2.664, -0.312], [0.0, 0.0, -0.312], [-1.538, 2.664, -0.312], [-3.076, 5.327, -0.312], [-6.152, -3.552, 0.312], [-1.538, 4.44, 0.312], [-4.614, -0.888, 0.312], [-6.152, 1.776, 0.312], [-1.538, -0.888, 0.312], [-3.076, 1.776, 0.312], [-4.614, 4.44, 0.312], [-6.152, -3.552, 2.199], [-1.538, 4.44, 2.199], [-4.614, -0.888, 2.199], [-6.152, 1.776, 2.199], [-1.538, -0.888, 2.199], [-3.076, 1.776, 2.199], [-4.614, 4.44, 2.199], [-1.538, 0.888, 2.83], [-3.076, 3.552, 2.83], [-6.152, -1.776, 2.83], [-1.538, 6.215, 2.83], [-3.076, -1.776, 2.83], [-4.614, 0.888, 2.83], [-6.152, 3.552, 2.83], [-1.542, 0.887, 4.72], [-3.08, 3.554, 4.722], [-6.157, -1.776, 4.721], [-1.54, 6.216, 4.72], [-3.079, -1.775, 4.719], [-4.615, 0.891, 4.72], [-6.158, 3.553, 4.721], [-6.161, -3.552, 5.354], [-1.542, 4.44, 5.353], [-4.618, -0.886, 5.345], [-6.153, 1.778, 5.349], [-1.541, -0.889, 5.349], [-3.077, 1.779, 5.354], [-4.62, 4.441, 5.351], [-6.152, 1.781, 7.23], [-4.626, -0.884, 7.223], [-1.545, -0.891, 7.234], [-6.171, -3.554, 7.244], [-4.628, 4.443, 7.235], [-3.078, 1.781, 7.241], [-1.546, 4.444, 7.238], [-7.692, 2.652, 7.865], [-3.088, -0.001, 7.86], [-6.159, 0.011, 7.871], [-4.635, -2.656, 7.858], [-3.089, 5.323, 7.874], [-4.616, 2.667, 7.879], [-1.551, 2.679, 7.895], [-7.687, 2.63, 9.77], [-6.158, 0.026, 9.752], [-3.093, -0.006, 9.742], [-4.666, -2.649, 9.744], [-4.603, 2.673, 9.769], [-3.106, 5.316, 9.77], [-1.554, 2.697, 9.813], [-1.568, -0.896, 10.37], [-6.185, -3.577, 10.364], [-4.641, -0.866, 10.414], [-1.54, 4.505, 10.449], [-3.076, 1.753, 10.436], [-6.117, 1.78, 10.471], [-4.673, 4.45, 10.394], [-0.261, 0.862, 12.559], [-4.689, -0.736, 12.777], [-1.344, 5.061, 12.772], [-2.94, 1.338, 12.752], [-5.622, 1.97, 12.8], [-5.289, 4.784, 12.642], [-2.04, -1.312, 12.834], [-6.425, -2.299, 13.137], [-3.282, 3.647, 13.129], [-1.926, 7.09, 14.749], [-5.648, 0.547, 14.944], [-4.747, -4.222, 14.806], [-3.418, -1.842, 15.256], [-4.09, 2.501, 15.298], [-0.266, 3.591, 15.388], [-2.26, 0.646, 15.474], [-2.636, 4.747, 15.606], [-5.905, 2.079, 17.454], [-4.944, -2.022, 17.408], [-6.773, -0.246, 17.837], [-6.157, -4.269, 16.847], [-4.044, 0.378, 17.334], [-4.691, 4.25, 17.494], [-1.504, -1.388, 17.284], [-2.202, 2.774, 17.2], [-2.734, 4.719, 19.13], [-1.979, 0.648, 18.819], [-1.432, 7.391, 19.446], [-0.386, 2.532, 19.329], [-3.285, -1.586, 19.44], [-3.745, 2.366, 19.487], [-5.231, 0.066, 19.847], [-4.36, -3.944, 19.893], [-1.668, -1.285, 21.374], [-1.985, 2.695, 21.396], [-3.991, 4.21, 21.809], [-3.361, 0.498, 21.831], [-1.298, 5.122, 21.23], [-0.373, 0.883, 21.827], [-5.108, -1.896, 21.543], [-5.651, 2.006, 21.408]]}}, {"contact_face": "(110)", "contact_strains_percent": [3.6, -2.9], "area_angstrom2": 65.5, "formula": "C72Ga27Pt51Si81", "electron_barrier_eV": 1.81, "hole_barrier_eV": 1.33, "interface_energy_J_per_m2": 0.85, "rough_electron_barrier_at_the_opposite_face_eV": 1.01, "k_mesh": [6, 2, 1], "largest_force_eV_per_angstrom": 0.082, "relaxation_settled": true, "thickest_mixed_layer_angstrom": 0.0, "contact_atoms": 78, "contact_atoms_over_3.6_angstrom_from_the_semiconductors": 58, "structure_from_the_learned_potential": {"lattice_angstrom": [[0.0, 5.327, 0.0], [-12.303, 0.0, 0.0], [-5.356, -1.587, 43.104]], "species": ["Ga", "Ga", "Ga", "Pt", "Pt", "Pt", "Pt", "Pt", "Pt", "Ga", "Ga", "Ga", "Pt", "Pt", "Pt", "Pt", "Pt", "Pt", "Si", "Si", "Si", "Si", "Si", "Si", "Si", "Si", "C", "C", "C", "C", "C", "C", "C", "C", "Si", "Si", "Si", "Si", "Si", "Si", "Si", "Si", "C", "C", "C", "C", "C", "C", "C", "C", "Si", "Si", "Si", "Si", "Si", "Si", "Si", "Si", "C", "C", "C", "C", "C", "C", "C", "C", "Si", "Si", "Si", "Si", "Si", "Si", "Si", "Si", "C", "C", "C", "C", "C", "C", "C", "C", "Si", "Si", "Si", "Si", "Si", "Si", "Si", "Si", "C", "C", "C", "C", "C", "C", "C", "C", "Si", "Si", "Si", "Si", "Si", "Si", "Si", "Si", "C", "C", "C", "C", "C", "C", "C", "C", "Si", "Si", "Si", "Si", "Si", "Si", "Si", "Si", "C", "C", "C", "C", "C", "C", "C", "C", "Si", "Si", "Si", "Si", "Si", "Si", "Si", "Si", "C", "C", "C", "C", "C", "C", "C", "C", "Si", "Si", "Si", "Si", "Si", "Si", "Si", "Si", "C", "C", "C", "C", "C", "C", "C", "C", "Si", "Si", "Si", "Si", "Si", "Si", "Si", "Si", "Si", "Pt", "Pt", "Pt", "Pt", "Pt", "Pt", "Ga", "Ga", "Ga", "Pt", "Pt", "Pt", "Pt", "Pt", "Pt", "Ga", "Ga", "Ga", "Pt", "Pt", "Pt", "Ga", "Ga", "Ga", "Pt", "Pt", "Pt", "Pt", "Pt", "Pt", "Ga", "Ga", "Ga", "Pt", "Pt", "Pt", "Pt", "Pt", "Pt", "Ga", "Ga", "Ga", "Pt", "Pt", "Pt", "Ga", "Ga", "Ga", "Pt", "Pt", "Pt", "Pt", "Pt", "Pt", "Ga", "Ga", "Ga", "Pt", "Pt", "Pt"], "cartesian_positions_angstrom": [[-4.394, 2.069, -16.768], [-0.235, 2.081, -16.749], [-8.512, 2.077, -16.676], [-4.472, 4.819, -16.554], [-8.433, 4.836, -16.483], [-0.256, 4.871, -16.496], [-2.31, 3.071, -15.849], [-10.534, 3.146, -15.681], [-6.434, 2.981, -15.645], [-2.402, 0.399, -15.422], [-10.513, 0.317, -15.221], [-6.397, 0.534, -15.2], [-4.757, 4.449, -13.7], [-1.08, 4.415, -13.709], [-12.096, 1.832, -13.661], [-7.863, 4.425, -13.646], [-3.456, 1.843, -13.619], [-9.122, 1.806, -13.611], [-2.964, 5.24, -12.404], [-1.614, 2.586, -12.38], [-10.65, 2.996, -12.282], [-6.259, 0.204, -12.271], [-7.419, 2.568, -12.2], [-11.912, -0.014, -12.204], [-9.471, 5.265, -12.185], [-5.047, 2.638, -12.187], [-3.062, 5.3, -10.493], [-1.553, 2.645, -10.482], [-10.755, 2.691, -10.405], [-6.164, 0.003, -10.391], [-12.274, -0.002, -10.372], [-4.654, 2.649, -10.36], [-7.69, 2.657, -10.339], [-9.227, 0.004, -10.333], [-3.089, 1.756, -9.825], [-1.53, 4.426, -9.82], [-12.3, 1.786, -9.801], [-4.615, 4.437, -9.796], [-9.231, 1.787, -9.744], [-7.689, 4.437, -9.741], [-10.755, 4.442, -9.692], [-6.169, 1.764, -9.689], [-1.539, 4.43, -7.923], [-3.076, 1.763, -7.926], [-12.308, 1.782, -7.906], [-4.609, 4.442, -7.902], [-9.234, 1.781, -7.862], [-7.688, 4.442, -7.86], [-10.767, 4.438, -7.838], [-6.154, 1.769, -7.835], [-1.54, 0.882, -7.272], [-3.073, 3.542, -7.271], [-0.008, 3.548, -7.242], [-4.606, 0.882, -7.242], [-10.773, 0.896, -7.233], [-6.146, 3.556, -7.233], [-7.697, 0.887, -7.217], [-9.224, 3.552, -7.217], [-12.308, 3.55, -5.353], [-1.538, 0.883, -5.37], [-9.226, 3.552, -5.336], [-10.77, 0.893, -5.347], [-6.146, 3.555, -5.346], [-7.693, 0.888, -5.336], [-3.075, 3.546, -5.37], [-4.607, 0.886, -5.353], [-10.769, 4.441, -4.721], [-12.309, 1.775, -4.723], [-7.687, 4.439, -4.715], [-9.23, 1.776, -4.715], [-4.608, 4.438, -4.723], [-6.148, 1.775, -4.722], [-1.541, 4.438, -4.728], [-3.071, 1.774, -4.728], [-10.765, 4.44, -2.836], [-12.303, 1.776, -2.836], [-7.69, 4.44, -2.836], [-9.227, 1.776, -2.836], [-4.614, 4.44, -2.836], [-6.152, 1.776, -2.836], [-1.538, 4.44, -2.836], [-3.076, 1.776, -2.836], [-9.227, 5.327, -2.205], [-10.765, 2.664, -2.205], [-6.152, 5.327, -2.205], [-7.69, 2.664, -2.205], [-3.076, 5.327, -2.205], [-4.614, 2.664, -2.205], [0.0, 0.0, -2.205], [-1.538, 2.664, -2.205], [-9.227, 5.327, -0.312], [-10.765, 2.664, -0.312], [-6.152, 5.327, -0.312], [-7.69, 2.664, -0.312], [-3.076, 5.327, -0.312], [-4.614, 2.664, -0.312], [0.0, 0.0, -0.312], [-1.538, 2.664, -0.312], [-10.765, 4.44, 0.312], [-12.303, 1.776, 0.312], [-7.69, 4.44, 0.312], [-9.227, 1.776, 0.312], [-4.614, 4.44, 0.312], [-6.152, 1.776, 0.312], [-1.538, 4.44, 0.312], [-3.076, 1.776, 0.312], [-10.765, 4.44, 2.199], [-12.303, 1.776, 2.199], [-7.69, 4.44, 2.199], [-9.227, 1.776, 2.199], [-4.614, 4.44, 2.199], [-6.152, 1.776, 2.199], [-1.538, 4.44, 2.199], [-3.076, 1.776, 2.199], [-12.303, 3.552, 2.83], [-1.538, 0.888, 2.83], [-9.227, 3.552, 2.83], [-10.765, 0.888, 2.83], [-6.152, 3.552, 2.83], [-7.69, 0.888, 2.83], [-3.076, 3.552, 2.83], [-4.614, 0.888, 2.83], [-12.306, 3.55, 4.726], [-1.538, 0.891, 4.722], [-9.23, 3.556, 4.722], [-10.763, 0.887, 4.727], [-6.148, 3.556, 4.722], [-7.689, 0.894, 4.731], [-3.073, 3.551, 4.726], [-4.615, 0.887, 4.727], [-10.771, 4.436, 5.353], [-12.3, 1.772, 5.351], [-7.689, 4.439, 5.345], [-9.229, 1.786, 5.354], [-4.608, 4.436, 5.353], [-6.149, 1.786, 5.354], [-1.538, 4.447, 5.353], [-3.079, 1.772, 5.352], [-7.688, 4.44, 7.229], [-12.299, 1.767, 7.237], [-3.079, 1.766, 7.238], [-10.774, 4.43, 7.24], [-1.538, 4.454, 7.24], [-4.604, 4.43, 7.241], [-6.144, 1.793, 7.246], [-9.232, 1.795, 7.246], [-1.537, 2.668, 7.826], [-9.238, 0.01, 7.836], [-6.139, 0.009, 7.837], [-7.688, 2.666, 7.89], [-12.298, 5.323, 7.898], [-3.081, 5.322, 7.899], [-10.783, 2.661, 7.903], [-4.595, 2.661, 7.905], [-1.538, 2.675, 9.667], [-9.246, 0.022, 9.687], [-6.133, 0.022, 9.689], [-12.287, 5.304, 9.815], [-3.092, 5.304, 9.817], [-7.69, 2.675, 9.827], [-10.818, 2.648, 9.829], [-4.562, 2.648, 9.832], [-7.689, 4.501, 10.28], [-2.966, 1.75, 10.429], [-0.107, 1.751, 10.431], [-9.262, 1.771, 10.435], [-6.117, 1.771, 10.439], [-1.537, 4.409, 10.438], [-10.708, 4.433, 10.461], [-4.671, 4.433, 10.465], [-7.699, 0.089, 12.432], [-1.532, 1.563, 12.47], [-9.965, 4.254, 12.718], [-5.417, 4.255, 12.721], [-1.534, 4.296, 12.756], [-9.559, 1.561, 12.78], [-5.844, 1.559, 12.79], [-3.492, 2.941, 13.607], [-11.885, 2.943, 13.624], [-7.699, 2.982, 13.758], [-3.551, 0.433, 14.239], [-11.821, 0.431, 14.246], [-7.679, -0.017, 14.833], [-10.044, 3.882, 15.475], [-5.317, 3.885, 15.477], [-1.534, 3.984, 15.523], [-1.537, 1.364, 15.389], [-5.587, 1.269, 15.568], [-9.776, 1.264, 15.57], [-7.682, 2.459, 16.472], [-11.852, 2.18, 16.741], [-3.516, 2.18, 16.747], [-7.684, 4.955, 17.312], [-11.843, 4.921, 17.037], [-3.52, 4.921, 17.038], [-9.786, 3.741, 18.229], [-1.527, 3.705, 18.306], [-5.574, 3.746, 18.233], [-9.656, 1.085, 18.257], [-1.532, 1.033, 18.315], [-5.719, 1.09, 18.259], [-7.685, 2.541, 19.309], [-11.784, 2.514, 19.397], [-3.582, 2.516, 19.397], [-7.687, 5.158, 19.914], [-11.77, 5.179, 19.83], [-3.599, 5.179, 19.828], [-9.752, 3.56, 21.002], [-1.53, 3.608, 21.066], [-5.625, 3.57, 21.01], [-9.743, 0.916, 20.94], [-1.537, 0.912, 20.932], [-5.628, 0.917, 20.938], [-7.68, 1.922, 22.069], [-11.8, 1.913, 22.078], [-3.579, 1.933, 22.073], [-7.684, 4.517, 22.52], [-11.784, 4.536, 22.533], [-3.591, 4.536, 22.523], [-9.763, 3.252, 23.78], [-1.524, 3.223, 23.832], [-5.605, 3.245, 23.802], [-9.736, 0.596, 23.573], [-1.565, 0.571, 23.559], [-5.618, 0.588, 23.582], [-7.689, 2.094, 24.747], [-11.789, 2.113, 24.846], [-3.573, 2.076, 24.833], [-7.681, 4.76, 25.142], [-11.824, 4.832, 25.181], [-3.562, 4.766, 25.204]]}, "structure_relaxed_in_r2scan": {"lattice_angstrom": [[0.0, 5.327, 0.0], [-12.303, 0.0, 0.0], [-5.334, -1.56, 43.113]], "species": ["Ga", "Ga", "Ga", "Pt", "Pt", "Pt", "Pt", "Pt", "Pt", "Ga", "Ga", "Ga", "Pt", "Pt", "Pt", "Pt", "Pt", "Pt", "Si", "Si", "Si", "Si", "Si", "Si", "Si", "Si", "C", "C", "C", "C", "C", "C", "C", "C", "Si", "Si", "Si", "Si", "Si", "Si", "Si", "Si", "C", "C", "C", "C", "C", "C", "C", "C", "Si", "Si", "Si", "Si", "Si", "Si", "Si", "Si", "C", "C", "C", "C", "C", "C", "C", "C", "Si", "Si", "Si", "Si", "Si", "Si", "Si", "Si", "C", "C", "C", "C", "C", "C", "C", "C", "Si", "Si", "Si", "Si", "Si", "Si", "Si", "Si", "C", "C", "C", "C", "C", "C", "C", "C", "Si", "Si", "Si", "Si", "Si", "Si", "Si", "Si", "C", "C", "C", "C", "C", "C", "C", "C", "Si", "Si", "Si", "Si", "Si", "Si", "Si", "Si", "C", "C", "C", "C", "C", "C", "C", "C", "Si", "Si", "Si", "Si", "Si", "Si", "Si", "Si", "C", "C", "C", "C", "C", "C", "C", "C", "Si", "Si", "Si", "Si", "Si", "Si", "Si", "Si", "C", "C", "C", "C", "C", "C", "C", "C", "Si", "Si", "Si", "Si", "Si", "Si", "Si", "Si", "Si", "Pt", "Pt", "Pt", "Pt", "Pt", "Pt", "Ga", "Ga", "Ga", "Pt", "Pt", "Pt", "Pt", "Pt", "Pt", "Ga", "Ga", "Ga", "Pt", "Pt", "Pt", "Ga", "Ga", "Ga", "Pt", "Pt", "Pt", "Pt", "Pt", "Pt", "Ga", "Ga", "Ga", "Pt", "Pt", "Pt", "Pt", "Pt", "Pt", "Ga", "Ga", "Ga", "Pt", "Pt", "Pt", "Ga", "Ga", "Ga", "Pt", "Pt", "Pt", "Pt", "Pt", "Pt", "Ga", "Ga", "Ga", "Pt", "Pt", "Pt"], "cartesian_positions_angstrom": [[-4.396, 2.106, -16.769], [-0.246, 2.088, -16.731], [-8.518, 2.083, -16.643], [-4.455, 4.874, -16.546], [-8.474, 4.856, -16.489], [-0.262, 4.881, -16.508], [-2.31, 3.1, -15.857], [-10.543, 3.139, -15.672], [-6.432, 3.03, -15.701], [-2.401, 0.427, -15.424], [-10.54, 0.347, -15.23], [-6.421, 0.524, -15.252], [-4.774, 4.46, -13.718], [-1.107, 4.444, -13.695], [-12.067, 1.857, -13.616], [-7.885, 4.396, -13.664], [-3.412, 1.868, -13.591], [-9.089, 1.754, -13.586], [-2.992, 5.243, -12.413], [-1.588, 2.606, -12.365], [-10.595, 2.964, -12.264], [-6.286, 0.139, -12.27], [-7.386, 2.565, -12.205], [-11.945, 0.021, -12.192], [-9.505, 5.233, -12.185], [-5.02, 2.674, -12.196], [-3.068, 5.299, -10.488], [-1.542, 2.648, -10.464], [-10.745, 2.692, -10.385], [-6.168, 0.001, -10.383], [-12.273, -0.0, -10.356], [-4.652, 2.654, -10.362], [-7.68, 2.654, -10.342], [-9.233, -0.004, -10.33], [-3.085, 1.757, -9.83], [-1.535, 4.429, -9.816], [-12.295, 1.788, -9.791], [-4.615, 4.435, -9.794], [-9.222, 1.78, -9.748], [-7.692, 4.431, -9.744], [-10.754, 4.444, -9.683], [-6.164, 1.768, -9.694], [-1.539, 4.432, -7.914], [-3.076, 1.764, -7.921], [-12.304, 1.782, -7.895], [-4.609, 4.442, -7.897], [-9.229, 1.778, -7.86], [-7.688, 4.439, -7.859], [-10.765, 4.438, -7.829], [-6.152, 1.768, -7.836], [-1.54, 0.883, -7.27], [-3.074, 3.543, -7.27], [-0.009, 3.55, -7.24], [-4.604, 0.882, -7.244], [-10.769, 0.896, -7.231], [-6.146, 3.555, -7.235], [-7.694, 0.884, -7.22], [-9.223, 3.549, -7.218], [-12.309, 3.549, -5.35], [-1.538, 0.884, -5.367], [-9.225, 3.552, -5.335], [-10.769, 0.892, -5.344], [-6.148, 3.554, -5.346], [-7.692, 0.888, -5.337], [-3.075, 3.546, -5.368], [-4.608, 0.884, -5.352], [-10.768, 4.44, -4.72], [-12.308, 1.775, -4.722], [-7.688, 4.44, -4.715], [-9.229, 1.776, -4.714], [-4.609, 4.437, -4.723], [-6.148, 1.775, -4.721], [-1.541, 4.437, -4.727], [-3.072, 1.773, -4.727], [-10.765, 4.44, -2.836], [-12.303, 1.776, -2.836], [-7.69, 4.44, -2.836], [-9.227, 1.776, -2.836], [-4.614, 4.44, -2.836], [-6.152, 1.776, -2.836], [-1.538, 4.44, -2.836], [-3.076, 1.776, -2.836], [-9.227, 5.327, -2.205], [-10.765, 2.664, -2.205], [-6.152, 5.327, -2.205], [-7.69, 2.664, -2.205], [-3.076, 5.327, -2.205], [-4.614, 2.664, -2.205], [0.0, 0.0, -2.205], [-1.538, 2.664, -2.205], [-9.227, 5.327, -0.312], [-10.765, 2.664, -0.312], [-6.152, 5.327, -0.312], [-7.69, 2.664, -0.312], [-3.076, 5.327, -0.312], [-4.614, 2.664, -0.312], [0.0, 0.0, -0.312], [-1.538, 2.664, -0.312], [-10.765, 4.44, 0.312], [-12.303, 1.776, 0.312], [-7.69, 4.44, 0.312], [-9.227, 1.776, 0.312], [-4.614, 4.44, 0.312], [-6.152, 1.776, 0.312], [-1.538, 4.44, 0.312], [-3.076, 1.776, 0.312], [-10.765, 4.44, 2.199], [-12.303, 1.776, 2.199], [-7.69, 4.44, 2.199], [-9.227, 1.776, 2.199], [-4.614, 4.44, 2.199], [-6.152, 1.776, 2.199], [-1.538, 4.44, 2.199], [-3.076, 1.776, 2.199], [-12.303, 3.552, 2.83], [-1.538, 0.888, 2.83], [-9.227, 3.552, 2.83], [-10.765, 0.888, 2.83], [-6.152, 3.552, 2.83], [-7.69, 0.888, 2.83], [-3.076, 3.552, 2.83], [-4.614, 0.888, 2.83], [-12.306, 3.55, 4.722], [-1.538, 0.891, 4.716], [-9.23, 3.554, 4.718], [-10.763, 0.886, 4.723], [-6.15, 3.554, 4.718], [-7.69, 0.893, 4.73], [-3.074, 3.55, 4.722], [-4.617, 0.886, 4.723], [-10.77, 4.434, 5.35], [-12.3, 1.771, 5.348], [-7.69, 4.438, 5.346], [-9.23, 1.785, 5.354], [-4.61, 4.434, 5.351], [-6.15, 1.785, 5.355], [-1.538, 4.449, 5.347], [-3.08, 1.771, 5.348], [-7.69, 4.437, 7.228], [-12.302, 1.766, 7.231], [-3.079, 1.766, 7.232], [-10.774, 4.43, 7.236], [-1.539, 4.455, 7.23], [-4.607, 4.429, 7.237], [-6.145, 1.791, 7.246], [-9.235, 1.791, 7.245], [-1.539, 2.673, 7.814], [-9.239, 0.008, 7.837], [-6.142, 0.008, 7.839], [-7.69, 2.663, 7.891], [-12.299, 5.32, 7.89], [-3.083, 5.32, 7.892], [-10.787, 2.66, 7.898], [-4.594, 2.66, 7.899], [-1.539, 2.69, 9.653], [-9.243, 0.021, 9.691], [-6.139, 0.02, 9.694], [-12.29, 5.3, 9.812], [-3.092, 5.3, 9.815], [-7.692, 2.667, 9.824], [-10.82, 2.65, 9.832], [-4.563, 2.65, 9.835], [-7.692, 4.485, 10.269], [-2.961, 1.75, 10.39], [-0.118, 1.749, 10.391], [-9.266, 1.771, 10.443], [-6.118, 1.772, 10.445], [-1.539, 4.406, 10.457], [-10.712, 4.439, 10.464], [-4.671, 4.438, 10.468], [-7.694, 0.007, 12.411], [-1.537, 1.426, 12.448], [-10.04, 4.302, 12.742], [-5.346, 4.304, 12.751], [-1.538, 4.183, 12.804], [-9.479, 1.59, 12.808], [-5.91, 1.591, 12.812], [-3.542, 2.744, 13.306], [-11.842, 2.747, 13.328], [-7.694, 3.041, 13.918], [-3.539, 0.369, 14.319], [-11.839, 0.364, 14.322], [-7.683, 0.168, 14.783], [-9.88, 3.892, 15.528], [-5.486, 3.913, 15.549], [-1.539, 3.994, 15.574], [-1.541, 1.417, 15.391], [-5.556, 1.312, 15.556], [-9.811, 1.292, 15.558], [-7.684, 2.359, 16.621], [-11.83, 2.239, 16.719], [-3.542, 2.264, 16.734], [-7.69, 4.927, 17.257], [-11.835, 4.918, 16.99], [-3.541, 4.929, 17.002], [-9.792, 3.746, 18.285], [-1.517, 3.648, 18.351], [-5.62, 3.726, 18.312], [-9.673, 1.086, 18.27], [-1.537, 0.975, 18.224], [-5.679, 1.068, 18.256], [-7.698, 2.534, 19.351], [-11.783, 2.493, 19.382], [-3.582, 2.502, 19.379], [-7.682, 5.166, 19.89], [-11.775, 5.18, 19.814], [-3.595, 5.169, 19.802], [-9.746, 3.583, 21.05], [-1.536, 3.623, 21.088], [-5.624, 3.596, 21.067], [-9.744, 0.904, 20.931], [-1.535, 0.909, 20.897], [-5.624, 0.911, 20.93], [-7.684, 1.903, 22.044], [-11.798, 1.915, 22.05], [-3.577, 1.913, 22.041], [-7.672, 4.493, 22.538], [-11.787, 4.518, 22.544], [-3.578, 4.527, 22.533], [-9.737, 3.229, 23.829], [-1.516, 3.225, 23.851], [-5.557, 3.251, 23.84], [-9.747, 0.574, 23.534], [-1.553, 0.576, 23.516], [-5.627, 0.594, 23.554], [-7.645, 2.106, 24.728], [-11.787, 2.113, 24.815], [-3.551, 2.099, 24.847], [-7.681, 4.823, 25.164], [-11.823, 4.873, 25.204], [-3.55, 4.846, 25.212]]}}, {"contact_face": "(111)", "contact_strains_percent": [3.5, -3.9], "area_angstrom2": 73.7, "formula": "C81Ga24Pt45Si91", "electron_barrier_eV": 1.75, "hole_barrier_eV": 1.39, "interface_energy_J_per_m2": 0.95, "rough_electron_barrier_at_the_opposite_face_eV": 1.03, "k_mesh": [4, 4, 1], "largest_force_eV_per_angstrom": 0.079, "relaxation_settled": true, "thickest_mixed_layer_angstrom": 0.0, "contact_atoms": 69, "contact_atoms_over_3.6_angstrom_from_the_semiconductors": 46, "structure_from_the_learned_potential": {"lattice_angstrom": [[-1.538, 7.991, 0.0], [-9.227, 0.0, 0.0], [1.322, 3.052, 39.606]], "species": ["Pt", "Pt", "Pt", "Pt", "Pt", "Ga", "Ga", "Pt", "Pt", "Pt", "Ga", "Ga", "Ga", "Ga", "Pt", "Pt", "Pt", "Pt", "Pt", "Pt", "Pt", "Si", "Si", "Si", "Si", "Si", "Si", "Si", "Si", "Si", "C", "C", "C", "C", "C", "C", "C", "C", "C", "Si", "Si", "Si", "Si", "Si", "Si", "Si", "Si", "Si", "C", "C", "C", "C", "C", "C", "C", "C", "C", "Si", "Si", "Si", "Si", "Si", "Si", "Si", "Si", "Si", "C", "C", "C", "C", "C", "C", "C", "C", "C", "Si", "Si", "Si", "Si", "Si", "Si", "Si", "Si", "Si", "C", "C", "C", "C", "C", "C", "C", "C", "C", "Si", "Si", "Si", "Si", "Si", "Si", "Si", "Si", "Si", "C", "C", "C", "C", "C", "C", "C", "C", "C", "Si", "Si", "Si", "Si", "Si", "Si", "Si", "Si", "Si", "C", "C", "C", "C", "C", "C", "C", "C", "C", "Si", "Si", "Si", "Si", "Si", "Si", "Si", "Si", "Si", "C", "C", "C", "C", "C", "C", "C", "C", "C", "Si", "Si", "Si", "Si", "Si", "Si", "Si", "Si", "Si", "C", "C", "C", "C", "C", "C", "C", "C", "C", "Si", "Si", "Si", "Si", "Si", "Si", "Si", "Si", "Si", "C", "C", "C", "C", "C", "C", "C", "C", "C", "Si", "Si", "Si", "Si", "Si", "Si", "Si", "Si", "Si", "Si", "Pt", "Pt", "Pt", "Pt", "Pt", "Pt", "Pt", "Ga", "Ga", "Ga", "Ga", "Pt", "Ga", "Ga", "Pt", "Pt", "Pt", "Pt", "Pt", "Pt", "Pt", "Pt", "Ga", "Ga", "Pt", "Pt", "Ga", "Ga", "Ga", "Ga", "Pt", "Pt", "Pt", "Pt", "Pt", "Pt", "Pt", "Pt", "Ga", "Ga", "Pt", "Pt", "Ga", "Ga", "Ga", "Ga", "Pt", "Pt"], "cartesian_positions_angstrom": [[-7.162, 3.318, -17.669], [-3.353, 7.364, -17.41], [-8.909, 1.253, -17.307], [-5.147, 5.278, -17.225], [-4.729, 2.329, -16.5], [-6.738, 0.713, -16.153], [-3.061, 4.461, -16.108], [-10.184, 5.803, -16.086], [-7.346, 6.388, -15.853], [-1.984, 2.097, -15.854], [-3.63, 0.127, -15.718], [-9.017, 3.48, -15.823], [-6.233, 3.988, -15.374], [-2.041, 7.9, -15.355], [-1.666, 4.13, -13.806], [-9.215, 7.302, -13.798], [-5.848, 1.79, -13.698], [-9.32, 1.742, -13.648], [-8.006, 4.56, -13.646], [-5.842, 7.169, -13.573], [-4.406, 4.558, -13.58], [-7.602, 2.669, -12.356], [-7.581, 7.958, -12.274], [-6.212, 5.278, -12.285], [-9.61, 5.504, -12.277], [-1.874, 2.369, -12.25], [-1.77, 7.83, -12.25], [-4.274, 2.648, -12.248], [-2.869, 5.633, -12.237], [-2.758, 0.089, -12.175], [-7.675, 2.656, -10.465], [-7.684, 7.986, -10.413], [-9.27, 5.341, -10.416], [-6.166, 5.312, -10.415], [-1.557, 2.643, -10.394], [-4.592, 2.661, -10.386], [-0.008, 0.0, -10.383], [-3.078, 5.347, -10.375], [-4.598, 7.982, -10.322], [-7.715, 4.438, -9.812], [-9.228, 1.778, -9.796], [-6.14, 1.781, -9.791], [-4.611, 4.443, -9.777], [-6.143, 7.09, -9.768], [-1.557, 4.428, -9.763], [-9.237, 7.106, -9.766], [-3.074, 1.767, -9.7], [-3.068, 7.103, -9.691], [-7.7, 4.435, -7.916], [-9.222, 1.777, -7.901], [-6.152, 1.774, -7.903], [-6.155, 7.096, -7.885], [-4.616, 4.444, -7.889], [-9.225, 7.102, -7.886], [-1.542, 4.432, -7.879], [-3.077, 1.775, -7.84], [-3.068, 7.102, -7.835], [-6.156, 3.552, -7.259], [-9.228, 3.547, -7.25], [-7.688, 0.889, -7.251], [-7.691, 6.208, -7.25], [-4.619, 0.883, -7.236], [-4.616, 6.214, -7.23], [-3.081, 3.555, -7.229], [-1.53, 6.207, -7.229], [-1.53, 0.892, -7.223], [-1.533, 6.212, -5.345], [-1.533, 0.89, -5.341], [-3.078, 3.555, -5.345], [-7.689, 6.212, -5.359], [-7.689, 0.887, -5.359], [-9.226, 3.55, -5.358], [-4.616, 6.215, -5.346], [-4.617, 0.886, -5.35], [-6.154, 3.552, -5.364], [-9.225, 7.102, -4.722], [-9.224, 1.776, -4.72], [-1.536, 4.437, -4.72], [-6.154, 7.102, -4.721], [-6.154, 1.777, -4.724], [-7.69, 4.438, -4.724], [-3.074, 7.102, -4.72], [-3.077, 1.776, -4.721], [-4.617, 4.439, -4.721], [-9.227, 7.103, -2.836], [-9.227, 1.776, -2.836], [-1.538, 4.44, -2.836], [-6.152, 7.103, -2.836], [-6.152, 1.776, -2.836], [-7.69, 4.44, -2.836], [-3.076, 7.103, -2.836], [-3.076, 1.776, -2.836], [-4.614, 4.44, -2.836], [-6.152, 0.0, -2.205], [-7.69, 2.664, -2.205], [-9.227, 5.327, -2.205], [-3.076, 0.0, -2.205], [-4.614, 2.664, -2.205], [-6.152, 5.327, -2.205], [0.0, 0.0, -2.205], [-1.538, 2.664, -2.205], [-3.076, 5.327, -2.205], [-6.152, 0.0, -0.312], [-7.69, 2.664, -0.312], [-9.227, 5.327, -0.312], [-3.076, 0.0, -0.312], [-4.614, 2.664, -0.312], [-6.152, 5.327, -0.312], [0.0, 0.0, -0.312], [-1.538, 2.664, -0.312], [-3.076, 5.327, -0.312], [-9.227, 7.103, 0.312], [-9.227, 1.776, 0.312], [-1.538, 4.44, 0.312], [-6.152, 7.103, 0.312], [-6.152, 1.776, 0.312], [-7.69, 4.44, 0.312], [-3.076, 7.103, 0.312], [-3.076, 1.776, 0.312], [-4.614, 4.44, 0.312], [-9.227, 7.103, 2.199], [-9.227, 1.776, 2.199], [-1.538, 4.44, 2.199], [-6.152, 7.103, 2.199], [-6.152, 1.776, 2.199], [-7.69, 4.44, 2.199], [-3.076, 7.103, 2.199], [-3.076, 1.776, 2.199], [-4.614, 4.44, 2.199], [-1.538, 6.215, 2.83], [-1.538, 0.888, 2.83], [-3.076, 3.552, 2.83], [-7.69, 6.215, 2.83], [-7.69, 0.888, 2.83], [-9.227, 3.552, 2.83], [-4.614, 6.215, 2.83], [-4.614, 0.888, 2.83], [-6.152, 3.552, 2.83], [-1.536, 6.219, 4.726], [-1.537, 0.882, 4.723], [-3.074, 3.554, 4.724], [-7.694, 6.219, 4.728], [-7.69, 0.889, 4.719], [-9.226, 3.552, 4.728], [-4.61, 6.218, 4.731], [-4.619, 0.886, 4.718], [-6.148, 3.557, 4.728], [-9.232, 7.111, 5.36], [-9.227, 1.77, 5.343], [-1.537, 4.447, 5.349], [-6.154, 7.102, 5.351], [-6.155, 1.777, 5.34], [-7.688, 4.446, 5.353], [-3.069, 7.1, 5.366], [-3.08, 1.77, 5.33], [-4.607, 4.444, 5.36], [-3.086, 1.761, 7.203], [-6.165, 1.778, 7.222], [-9.23, 1.771, 7.227], [-1.531, 4.449, 7.238], [-7.688, 4.457, 7.244], [-6.155, 7.1, 7.242], [-4.6, 4.441, 7.258], [-9.238, 7.12, 7.258], [-3.06, 7.092, 7.267], [-1.551, 2.66, 7.804], [-4.62, 2.649, 7.84], [-7.702, 2.678, 7.846], [-4.605, 7.977, 7.858], [-7.692, 7.999, 7.871], [-6.14, 5.327, 7.888], [-9.227, 5.347, 7.885], [-3.057, 5.319, 7.921], [-0.006, 0.016, 7.925], [-1.58, 2.654, 9.652], [-4.631, 2.614, 9.714], [-4.587, 7.957, 9.731], [-7.723, 2.713, 9.731], [-6.15, 0.019, 9.77], [-9.225, 5.372, 9.783], [-6.109, 5.325, 9.804], [-3.029, 5.293, 9.875], [-0.014, 0.048, 9.872], [-3.08, 1.731, 10.333], [-6.205, 1.802, 10.374], [-6.126, 7.131, 10.407], [-4.584, 4.369, 10.418], [-9.278, 1.899, 10.398], [-1.456, 4.361, 10.422], [-7.688, 4.483, 10.433], [-9.213, 7.152, 10.476], [-3.089, 7.09, 10.529], [-4.561, 3.2, 12.523], [-0.683, 3.323, 12.488], [-6.732, 2.374, 12.613], [-6.128, 7.411, 12.732], [-2.825, 1.625, 12.655], [-7.613, 4.984, 12.729], [-8.904, 7.423, 12.808], [-3.252, 6.945, 12.908], [-9.303, 0.922, 13.066], [-5.212, 5.432, 13.791], [-1.139, 5.615, 13.588], [-5.944, 0.901, 14.389], [-3.045, 4.059, 14.132], [-2.958, 0.268, 14.864], [-8.308, 3.807, 14.842], [-1.149, 2.176, 15.1], [-7.286, 6.357, 15.158], [-1.647, 7.592, 15.292], [-5.656, 3.49, 15.301], [-7.64, 1.656, 16.157], [-3.799, 5.992, 15.915], [-1.08, 4.891, 16.233], [-4.785, 0.938, 16.53], [-3.294, 3.097, 16.512], [-8.951, 7.137, 16.818], [-2.068, 0.572, 17.31], [-7.57, 4.509, 17.29], [-9.649, 2.674, 17.464], [-5.877, 6.568, 17.261], [-6.409, 2.369, 18.207], [-2.569, 6.351, 18.127], [-8.738, 0.583, 18.676], [-4.789, 4.457, 18.144], [-9.434, 5.86, 18.942], [-3.961, 1.833, 19.017], [-5.938, -0.135, 18.947], [-2.137, 3.874, 18.96], [-8.564, 3.296, 19.664], [-4.7, 7.18, 19.5], [-1.604, 1.335, 20.011], [-6.978, 5.399, 19.801], [-2.095, 6.919, 20.783], [-5.859, 3.11, 20.605], [-7.741, 1.312, 21.011], [-3.975, 5.05, 20.591], [-4.881, 0.764, 21.284], [-0.978, 4.711, 21.243], [-8.579, 6.972, 21.417], [-3.229, 2.874, 21.529]]}, "structure_relaxed_in_r2scan": {"lattice_angstrom": [[-1.538, 7.991, 0.0], [-9.227, 0.0, 0.0], [1.131, 2.807, 39.658]], "species": ["Pt", "Pt", "Pt", "Pt", "Pt", "Ga", "Ga", "Pt", "Pt", "Pt", "Ga", "Ga", "Ga", "Ga", "Pt", "Pt", "Pt", "Pt", "Pt", "Pt", "Pt", "Si", "Si", "Si", "Si", "Si", "Si", "Si", "Si", "Si", "C", "C", "C", "C", "C", "C", "C", "C", "C", "Si", "Si", "Si", "Si", "Si", "Si", "Si", "Si", "Si", "C", "C", "C", "C", "C", "C", "C", "C", "C", "Si", "Si", "Si", "Si", "Si", "Si", "Si", "Si", "Si", "C", "C", "C", "C", "C", "C", "C", "C", "C", "Si", "Si", "Si", "Si", "Si", "Si", "Si", "Si", "Si", "C", "C", "C", "C", "C", "C", "C", "C", "C", "Si", "Si", "Si", "Si", "Si", "Si", "Si", "Si", "Si", "C", "C", "C", "C", "C", "C", "C", "C", "C", "Si", "Si", "Si", "Si", "Si", "Si", "Si", "Si", "Si", "C", "C", "C", "C", "C", "C", "C", "C", "C", "Si", "Si", "Si", "Si", "Si", "Si", "Si", "Si", "Si", "C", "C", "C", "C", "C", "C", "C", "C", "C", "Si", "Si", "Si", "Si", "Si", "Si", "Si", "Si", "Si", "C", "C", "C", "C", "C", "C", "C", "C", "C", "Si", "Si", "Si", "Si", "Si", "Si", "Si", "Si", "Si", "C", "C", "C", "C", "C", "C", "C", "C", "C", "Si", "Si", "Si", "Si", "Si", "Si", "Si", "Si", "Si", "Si", "Pt", "Pt", "Pt", "Pt", "Pt", "Pt", "Pt", "Ga", "Ga", "Ga", "Ga", "Pt", "Ga", "Ga", "Pt", "Pt", "Pt", "Pt", "Pt", "Pt", "Pt", "Pt", "Ga", "Ga", "Pt", "Pt", "Ga", "Ga", "Ga", "Ga", "Pt", "Pt", "Pt", "Pt", "Pt", "Pt", "Pt", "Pt", "Ga", "Ga", "Pt", "Pt", "Ga", "Ga", "Ga", "Ga", "Pt", "Pt"], "cartesian_positions_angstrom": [[-7.021, 3.386, -17.731], [-3.459, 7.686, -17.527], [-8.868, 1.392, -17.298], [-5.11, 5.473, -17.245], [-4.656, 2.521, -16.455], [-6.64, 0.814, -16.261], [-3.071, 4.541, -16.056], [-10.181, 5.802, -16.021], [-7.407, 6.443, -15.774], [-1.932, 2.146, -15.812], [-3.641, 0.253, -15.677], [-8.949, 3.544, -15.872], [-6.204, 4.132, -15.394], [-2.023, 7.916, -15.437], [-1.631, 4.11, -13.736], [-9.267, 7.306, -13.775], [-5.906, 1.754, -13.662], [-9.327, 1.732, -13.667], [-7.964, 4.47, -13.653], [-5.794, 7.166, -13.594], [-4.376, 4.486, -13.588], [-7.624, 2.61, -12.338], [-7.575, 7.891, -12.29], [-6.189, 5.284, -12.302], [-9.524, 5.477, -12.287], [-1.883, 2.344, -12.233], [-1.818, 7.821, -12.246], [-4.33, 2.607, -12.223], [-2.868, 5.601, -12.241], [-2.797, 0.111, -12.157], [-7.688, 2.637, -10.449], [-7.684, 7.966, -10.416], [-9.27, 5.329, -10.418], [-6.159, 5.294, -10.415], [-1.566, 2.63, -10.38], [-4.596, 2.646, -10.361], [-0.021, -0.012, -10.377], [-3.081, 5.334, -10.374], [-4.609, 7.97, -10.307], [-7.71, 4.425, -9.818], [-9.237, 1.762, -9.791], [-6.147, 1.76, -9.79], [-4.615, 4.428, -9.777], [-6.151, 7.071, -9.766], [-1.56, 4.42, -9.769], [-9.241, 7.096, -9.774], [-3.08, 1.755, -9.686], [-3.075, 7.089, -9.692], [-7.702, 4.427, -7.913], [-9.228, 1.768, -7.893], [-6.157, 1.764, -7.896], [-6.16, 7.087, -7.878], [-4.616, 4.435, -7.883], [-9.231, 7.095, -7.886], [-1.543, 4.424, -7.879], [-3.08, 1.766, -7.829], [-3.074, 7.092, -7.832], [-6.159, 3.544, -7.261], [-9.23, 3.54, -7.252], [-7.693, 0.881, -7.251], [-7.696, 6.2, -7.253], [-4.625, 0.874, -7.236], [-4.622, 6.204, -7.23], [-3.083, 3.549, -7.229], [-1.534, 6.2, -7.233], [-1.533, 0.883, -7.222], [-1.535, 6.208, -5.346], [-1.535, 0.886, -5.339], [-3.078, 3.552, -5.343], [-7.692, 6.206, -5.358], [-7.691, 0.883, -5.356], [-9.228, 3.546, -5.357], [-4.618, 6.212, -5.343], [-4.62, 0.881, -5.347], [-6.155, 3.548, -5.362], [-9.227, 7.099, -4.723], [-9.225, 1.773, -4.72], [-1.537, 4.434, -4.72], [-6.156, 7.098, -4.721], [-6.155, 1.774, -4.724], [-7.691, 4.434, -4.725], [-3.075, 7.099, -4.72], [-3.078, 1.773, -4.72], [-4.618, 4.436, -4.721], [-9.227, 7.103, -2.836], [-9.227, 1.776, -2.836], [-1.538, 4.44, -2.836], [-6.152, 7.103, -2.836], [-6.152, 1.776, -2.836], [-7.69, 4.44, -2.836], [-3.076, 7.103, -2.836], [-3.076, 1.776, -2.836], [-4.614, 4.44, -2.836], [-6.152, 0.0, -2.205], [-7.69, 2.664, -2.205], [-9.227, 5.327, -2.205], [-3.076, 0.0, -2.205], [-4.614, 2.664, -2.205], [-6.152, 5.327, -2.205], [0.0, 0.0, -2.205], [-1.538, 2.664, -2.205], [-3.076, 5.327, -2.205], [-6.152, 0.0, -0.312], [-7.69, 2.664, -0.312], [-9.227, 5.327, -0.312], [-3.076, 0.0, -0.312], [-4.614, 2.664, -0.312], [-6.152, 5.327, -0.312], [0.0, 0.0, -0.312], [-1.538, 2.664, -0.312], [-3.076, 5.327, -0.312], [-9.227, 7.103, 0.312], [-9.227, 1.776, 0.312], [-1.538, 4.44, 0.312], [-6.152, 7.103, 0.312], [-6.152, 1.776, 0.312], [-7.69, 4.44, 0.312], [-3.076, 7.103, 0.312], [-3.076, 1.776, 0.312], [-4.614, 4.44, 0.312], [-9.227, 7.103, 2.199], [-9.227, 1.776, 2.199], [-1.538, 4.44, 2.199], [-6.152, 7.103, 2.199], [-6.152, 1.776, 2.199], [-7.69, 4.44, 2.199], [-3.076, 7.103, 2.199], [-3.076, 1.776, 2.199], [-4.614, 4.44, 2.199], [-1.538, 6.215, 2.83], [-1.538, 0.888, 2.83], [-3.076, 3.552, 2.83], [-7.69, 6.215, 2.83], [-7.69, 0.888, 2.83], [-9.227, 3.552, 2.83], [-4.614, 6.215, 2.83], [-4.614, 0.888, 2.83], [-6.152, 3.552, 2.83], [-1.53, 6.212, 4.721], [-1.532, 0.875, 4.718], [-3.069, 3.548, 4.719], [-7.689, 6.213, 4.725], [-7.686, 0.881, 4.715], [-9.221, 3.546, 4.725], [-4.606, 6.212, 4.727], [-4.614, 0.879, 4.714], [-6.145, 3.55, 4.725], [-9.225, 7.103, 5.359], [-9.221, 1.763, 5.343], [-1.531, 4.439, 5.349], [-6.149, 7.096, 5.351], [-6.152, 1.769, 5.338], [-7.683, 4.438, 5.354], [-3.062, 7.092, 5.36], [-3.073, 1.764, 5.327], [-4.602, 4.437, 5.354], [-3.074, 1.751, 7.193], [-6.156, 1.766, 7.216], [-9.219, 1.76, 7.223], [-1.521, 4.438, 7.233], [-7.678, 4.442, 7.244], [-6.142, 7.089, 7.239], [-4.59, 4.429, 7.247], [-9.224, 7.108, 7.256], [-3.051, 7.081, 7.257], [-1.541, 2.648, 7.804], [-4.607, 2.634, 7.828], [-7.692, 2.664, 7.85], [-4.593, 7.97, 7.852], [-7.676, 7.988, 7.87], [-6.128, 5.313, 7.886], [-9.215, 5.335, 7.886], [-3.045, 5.306, 7.912], [0.005, 0.001, 7.917], [-1.567, 2.637, 9.652], [-4.612, 2.601, 9.698], [-4.574, 7.949, 9.725], [-7.709, 2.688, 9.74], [-6.125, 0.005, 9.774], [-9.205, 5.355, 9.783], [-6.099, 5.306, 9.797], [-3.012, 5.283, 9.864], [0.005, 0.021, 9.856], [-3.062, 1.721, 10.34], [-6.179, 1.789, 10.359], [-6.101, 7.105, 10.4], [-4.567, 4.36, 10.375], [-9.269, 1.863, 10.401], [-1.438, 4.347, 10.422], [-7.673, 4.461, 10.44], [-9.194, 7.136, 10.47], [-3.07, 7.08, 10.501], [-4.503, 3.25, 12.47], [-0.712, 3.371, 12.521], [-6.687, 2.42, 12.598], [-6.058, 7.374, 12.732], [-2.82, 1.643, 12.679], [-7.598, 5.003, 12.734], [-8.829, 7.442, 12.792], [-3.284, 6.972, 12.863], [-9.286, 0.929, 12.998], [-5.25, 5.369, 13.851], [-1.18, 5.672, 13.511], [-5.794, 0.948, 14.313], [-3.074, 4.085, 14.148], [-2.892, 0.279, 14.941], [-8.325, 3.839, 14.826], [-1.111, 2.15, 15.101], [-7.284, 6.369, 15.171], [-1.702, 7.582, 15.268], [-5.647, 3.622, 15.637], [-7.607, 1.646, 16.025], [-3.796, 5.974, 15.996], [-1.101, 4.907, 16.179], [-4.814, 0.979, 16.529], [-3.255, 3.149, 16.57], [-9.011, 7.146, 16.789], [-2.111, 0.737, 17.42], [-7.655, 4.617, 17.354], [-9.606, 2.72, 17.417], [-5.849, 6.618, 17.275], [-6.494, 2.397, 18.16], [-2.641, 6.457, 18.166], [-8.661, 0.672, 18.654], [-4.825, 4.534, 18.321], [-9.559, 5.92, 18.938], [-4.081, 1.866, 19.074], [-5.947, -0.172, 18.894], [-2.18, 3.849, 18.97], [-8.713, 3.321, 19.676], [-4.732, 7.215, 19.565], [-1.697, 1.386, 20.014], [-7.048, 5.389, 19.786], [-2.078, 7.08, 20.817], [-6.054, 3.095, 20.576], [-7.908, 1.375, 21.191], [-3.87, 5.092, 20.662], [-4.93, 0.665, 21.291], [-0.949, 4.869, 21.277], [-8.523, 7.049, 21.391], [-3.572, 2.827, 21.687]]}}], "notes_on_the_results": {"notes": ["the search could add or remove atoms at the chemical potentials given, as if from a reservoir, and the interface energy includes what that gained; had the two crystals been their only source, with pure elements left over, the same cells would give 1.53 J/m², or less if those elements reacted in turn"]}, "run_times": ["structure search with the learned potential PET-MAD, 3 runs (188 to 241 atoms): 659 to 1,256 s each on 16 vCPUs (AMD EPYC, Intel Xeon).", "r²SCAN relaxation in our DFT code, 3 runs (188 to 241 atoms): 311 to 753 s each on 16 vCPUs (AMD EPYC, Intel Xeon).", "r²SCAN single point in our DFT code (188 atoms): 957 s on 16 vCPUs (AMD EPYC).", "r²SCAN single point in our DFT code, 2 runs (231 to 241 atoms): 253 to 472 s each on 16 vCPUs (AMD EPYC, Intel Xeon)."]}